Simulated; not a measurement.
{"property": "adsorption energy", "adsorbate": "WF6", "adsorbate_name": "tungsten hexafluoride", "adsorbate_formula": "F6W", "surface": "bare α-Al₂O₃(1-102)", "series": ["Adsorption of WF6 on bare Al₂O₃, changing its form and face", "Adsorption of WF6 on α-Al₂O₃(1-102), changing how the surface is ended"], "definition": "The energy of the slab with one adsorbate, less those of the relaxed clean slab and the free adsorbate, so that a negative one means binding. It has no zero-point, thermal or spin–orbit term.", "method": "Plane-wave PAW DFT, with a dipole correction and Gaussian smearing of 0.01 eV, extrapolated to none. r²SCAN+rVV10 relaxed the slabs at a cutoff of 570 eV with the Γ point. rev-vdW-DF2, RPBE-D3, HSE06-D3 and ωB97M-V are self-consistent single points on those structures, at 510 eV (570 for ωB97M-V). D3 is the dftd3 library's, with zero damping for RPBE and Becke–Johnson damping for HSE06. The free adsorbate is in a box, at Γ. The DFT code's cutoffs are the middle of a smooth edge, and its single points have its search for lower electronic states. The slab's runs have no spin, and that with the adsorbate was tested for a magnetic state.", "slab": "The slab was cut from the bulk crystal, with 3 layers of five planes, of which the lowest is held. Its back is bare and relaxed. Its cell has 90 O and 60 Al, and one adsorbate on one side, which is 0.82 per nm².", "search": "The learned potential PET-MAD with D3 and another learned potential proposed poses from 240 starts and 48 further moves. DFT took a few steps in 7 trials, and went on to relax 2. The search was for the whole molecule, and didn't look for its reactions, whose products may lie much lower. Starts were put in contact, so a barrier may lie between the gas and a structure here.", "known_errors": "Against 25 measured energies of small molecules on bare MgO, TiO₂ and ZnO, r²SCAN+rVV10 passed our check. It missed them by 0.12 eV on average (20% of their mean), always binding too strongly, and changes between like cases by 0.08 eV (23%). The other methods' errors in the energies were 9% in rev-vdW-DF2, 17% in RPBE-D3, 24% in HSE06-D3 and 19% in ωB97M-V. None of those adsorbates had F or W, so this case counts as unchecked. In 76 adsorptions of molecules on silicon and, less often, its oxide and nitride, mostly weak ones, the mean differences from our values corrected to CCSD(T) were 8% (0.05 eV) for r²SCAN+rVV10, 10% for rev-vdW-DF2, 12% for ωB97M-V, 15% for RPBE-D3 and 17% for HSE06-D3. In 70 random cases, two searches that were at least as thorough as this one differed by over 0.05 eV in five (by up to 1.2 eV, or about 50%), and in a sixth only one of them found a minimum with the molecule whole. So a lower structure is missed in a few per cent or more. In 25 cases, 1.3 to 2 times the area moved the energy by 0.02 eV on average (1%), and 0.19 at most. In 27 cases on nine crystalline faces, a slab half as thick again moved it by 0.01 eV on average (1%) and 0.08 at most, but on rutile TiO₂(110) the thickness moved it by up to 0.3 eV (12%).", "doubts": ["Some of these results are doubtful; see the notes after them."], "adsorption_energy_eV": {"r²SCAN+rVV10": -3.39, "rev-vdW-DF2": -2.82, "RPBE-D3": -2.36, "HSE06-D3": -3.25, "ωB97M-V": -3.36}, "agreement": "The 5 functionals agree on the sign. They span 1.03 eV, or 30% of r²SCAN+rVV10's value.", "in_r²SCAN+rVV10": {"geometry": {"about": "A bond here is a distance within 0.4 Å of the sum of two covalent radii, or 0.3 Å with H.", "binding": "Its W is bonded to 2 O of the surface; 3 of its F are each bonded to 1 Al of the surface. Within the slab 1 Al–O bond opened.", "bonds_to_the_surface": {"adsorbate W (which had bonds to 6 F) to surface O (which had bonds to 3 Al)": {"ang": [1.96, 2.11], "bond_index_ICOBI": [0.81, 0.54]}, "adsorbate F (which had bonds to 1 W) to surface Al (which had bonds to 5 O)": {"ang": [1.77, 1.82, 1.83], "bond_index_ICOBI": [0.41, 0.37, 0.38]}}, "height_of_its_lowest_F_over_the_outermost_O_ang": 1.24, "its_most_changed_bonds_free_and_adsorbed_ang": {"W–F": [[1.838, 2.213], [1.838, 2.092], [1.838, 2.085], [1.838, 1.856]]}, "largest_move_in_the_slab_but_for_H_ang": {"O": 0.45}, "shortest_distance_to_its_periodic_images_ang": 7.54}, "parts_of_the_energy_eV": {"straining_the_slab": 2.55, "straining_the_adsorbate": 5.36, "joining_the_two_in_those_shapes": -11.3}, "rVV10's_term_within_the_whole_eV": -0.49, "bader_charges_e": {"net_on_the_adsorbate's_atoms": -0.67, "at_its_closest_bonds_before_and_after": {"adsorbate W (which had bonds to 6 F)": [3.51, 3.37], "surface O (which had bonds to 3 Al)": [-1.7, -1.39], "adsorbate F (which had bonds to 1 W)": [-0.58, -0.79], "surface Al (which had bonds to 5 O)": [2.58, 2.6]}}, "dipole_of_the_free_adsorbate_debye": 0.0, "shift_of_the_vacuum_level_on_adsorption_eV": 1.07, "other_relaxed_structures": [{"binding": "It is split into F5W (bonded to the surface's Al and O) and F (bonded to the surface's Al). Within the adsorbate 1 W–F bond opened. Within the slab 3 Al–O bonds opened and 1 Al–O bond formed.", "energy_from_the_same_zero_eV": -3.36}], "structure": {"about": "In Å, from the slab's nearest atom, with z along the outward normal.", "cell_ang": [[10.798, 0.0, 0.0], [0.674, 11.272, 0.0], [0.0, 0.0, 30.0]], "adsorbate": ["W 1.38 -1.32 2.10", "F -0.13 0.25 1.75", "F 2.21 -2.06 3.59", "F 1.54 -3.37 1.76", "F -0.05 -1.61 3.20", "F 3.38 -1.70 1.60", "F 2.02 0.23 2.89"], "nearest_atoms_of_the_slab": ["Al 0.00 0.00 0.00", "Al 0.86 -3.53 0.08", "Al 4.24 -2.37 0.13", "O 0.19 -1.85 0.65", "O 1.85 -0.15 0.41", "O 4.04 -0.57 -0.64", "O 2.37 -2.62 -0.67", "O -0.12 1.69 -0.65", "O -0.61 -4.57 0.34", "O 4.06 -4.18 0.32", "O -1.76 -0.40 -0.57", "O 1.64 -5.13 -0.60", "O 6.02 -2.31 0.33", "O -2.34 2.18 0.30", "Al 3.24 1.10 -0.10", "Al 2.27 -0.96 -1.40", "O 2.31 2.55 0.31", "Al 3.15 -4.23 -1.35", "O 0.42 -0.79 -1.71", "Al -1.00 3.37 -0.08", "Al -1.93 1.37 -1.38", "O 0.05 -3.42 -1.73", "O 4.62 -3.01 -1.80", "Al -1.10 -2.02 -1.45"]}}, "orbital_levels_from_the_vacuum_eV": {"about": "A thin slab's edges differ from a thick crystal's, and may be those of either face. An empty level within 1.2 eV of the vacuum is left out.", "r²SCAN+rVV10": {"clean_slab_over_the_whole_zone": {"highest_filled": -6.55, "lowest_empty": -1.76}, "free_adsorbate": {"highest_filled": -11.17, "lowest_empty": -5.23}, "with_the_adsorbate_on_the_mesh": {"highest_filled": -7.5, "lowest_empty": -5.45, "shares_of_those_on_the_adsorbate": [0.0, 0.88]}}, "HSE06": {"clean_slab_over_the_whole_zone": {"highest_filled": -7.35, "lowest_empty": -1.57}, "free_adsorbate": {"highest_filled": -12.37, "lowest_empty": -4.98}, "with_the_adsorbate_on_the_mesh": {"highest_filled": -8.36, "lowest_empty": -5.13, "shares_of_those_on_the_adsorbate": [0.0, 0.88]}}}, "notes_on_the_results": {"doubts": ["It counts as whole, but has 1 W–F bond stretched by over 18%, and so has gone part of the way to a reaction."]}, "runs_below": "They are those on the slab with its adsorbate, and any that ran out of memory. The references' had like inputs, and are left out with their warnings. The first steps were stopped after six on purpose, which the DFT code can call a failure.", "run_times": ["relaxations with a learned potential, and not DFT (157 atoms): 27 s on one shared H100.", "search for poses with the learned potential PET-MAD-S 1.6.0 and D3 (157 atoms): 917 s on 16 vCPUs (Intel Xeon).", "r²SCAN+rVV10 first steps from several poses in the DFT code, 2 runs (157 atoms): 198 to 290 s each on 8 vCPUs (AMD EPYC).", "r²SCAN+rVV10 relaxation (157 atoms): 542 s on 8 vCPUs (Intel Xeon).", "r²SCAN+rVV10 single point, 2 runs (157 atoms): 343 to 348 s each on 8 vCPUs (Intel Xeon).", "rev-vdW-DF2 and RPBE single points (157 atoms): 43 s on 8 vCPUs (AMD EPYC).", "HSE06 single point (157 atoms): 511 s on 8 vCPUs (Intel Xeon).", "ωB97M-V single point (157 atoms): 2,186 s on 8 vCPUs (Intel Xeon)."]}